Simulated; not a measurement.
{"formula": "Ga7AlO12", "space_group": "P-1", "property": "point defect", "of": {"defect": "O vacancy", "site": ["O", "2i", 0.4496, 0.2231, 0.4359]}, "method": {"name": "DD-RSH-CAM supercell at one k-point, with the atoms held where r²SCAN left them after a search in PBEsol, and corrected for its size", "program": "VASP 6.6.1, with our DFT code for the band gap and the permittivities, and pydefect 0.10.1 for the correction", "known_error": "Seven anion vacancies' levels were 0.2 eV from measured ones on average."}, "notes": ["Only the nearest neighbours are listed, so longer bonds may be left out.", "In our tests on nine oxides of Zn, Cd or main-group metals, DD-RSH-CAM's gap was always wider than the measured one, by 0.7 eV on average. So this gap may be too wide, and levels may lie nearer one edge or both than is given.", "The remaining notes are on the crystal's structure and ground state.", "The gap in r²SCAN is typically 20 to 30% too narrow, by our tests."], "caution": "Some of these results are doubtful; see the notes after them.", "values": {"host_band_gap_eV": 5.95, "stable_charges": [2, 0], "further_charges_may_be_stable": true, "transition_levels": [{"charges": "+2/0", "above_valence_band_eV": 4.18, "below_conduction_band_eV": 1.78}]}, "structure": {"cell": {"a": 7.48, "b": 7.593, "c": 8.363, "alpha": 72.73, "beta": 75.3, "gamma": 67.4}, "sites": [["Ga", "2i", 0.0273, 0.291, 0.2881], ["Ga", "2i", 0.0935, 0.0899, 0.7048], ["Ga", "2i", 0.1635, 0.6586, 0.0444], ["Ga", "2i", 0.2259, 0.4576, 0.4614], ["Ga", "2i", 0.2768, 0.0415, 0.0368], ["Ga", "2i", 0.3427, 0.8434, 0.4545], ["Ga", "2i", 0.4102, 0.4113, 0.7969], ["Al", "2i", 0.4709, 0.21, 0.2102], ["O", "2i", 0.0376, 0.3103, 0.5267], ["O", "2i", 0.0516, 0.276, 0.0557], ["O", "2i", 0.1235, 0.8831, 0.618], ["O", "2i", 0.1249, 0.8677, 0.1315], ["O", "2i", 0.197, 0.4721, 0.6954], ["O", "2i", 0.2207, 0.4358, 0.2195], ["O", "2i", 0.2924, 0.0622, 0.2753], ["O", "2i", 0.3099, 0.0189, 0.8047], ["O", "2i", 0.3752, 0.6338, 0.3697], ["O", "2i", 0.3802, 0.6229, 0.878], ["O", "2i", 0.4496, 0.2231, 0.4359], ["O", "2i", 0.4619, 0.1936, 0.9779]], "relaxed_in": "r²SCAN", "starting_structure": "an ordered model of a disordered alloy, made by putting other elements into a structure from the Materials Project or the Crystallography Open Database and relaxing it with the learned potential PET-OMat"}, "ground_state": {"method": "r²SCAN", "program": "our DFT code", "energy_above_hull_meV_per_atom": 2, "magnetic_order": "none"}, "notes_on_the_results": {"notes": ["Charges from +2 to 0 were calculated, in a supercell of 120 atoms whose images lie 9.7 Å apart. There, at one mean-value k-point, away from Γ, VASP relaxed ten defect structures with PBEsol, and then, with r²SCAN, the best at each charge that the defect held. A relaxation stops, often at its first step in the second functional, once it is predicted to gain under 4 meV more in the first or 8 meV in the second, and that gain is counted. One that runs out of steps may have up to 50 meV left. The size correction (after Kumagai and Oba) uses a static permittivity of 9.6 to 12.1 by axis. Of three sites it is on the one that is lowest at a charge of +2, by 0.09 and 0.33 eV in PBEsol. Its other charges were started only there, and on another site its levels may differ. Of the twelve sites that O has, only three were calculated.", "VASP then ran DD-RSH-CAM on three of the defect's structures and on the perfect cell, with the atoms held. Those are the states that were stable in r²SCAN or might become so, and the hybrid hasn't tested any other charge. The valence-band top is the perfect cell's highest level, moved by r²SCAN's step from its k-point to the true top, and the gap of 6.0 eV is DD-RSH-CAM's by our DFT code. DD-RSH-CAM's share of exact exchange falls from 100% at short range to 27% at long range, which is the inverse of the crystal's electronic permittivity, and is half way between at 0.3 Å.", "As the Fermi level rises through the gap, the defect's charge seems to go from +2 to 0. (+2/0) lies 4.18 eV above the valence-band top and 1.78 eV below the conduction-band bottom. It takes more than one electron at once (negative U), and there the charge +1 lies 0.23 eV higher. No negative state was found to be stable in the gap.", "Counting from the valence-band top, the study from r²SCAN's energies, in HSE06's gap of 4.4 eV, has (+2/0) at 2.85 eV. That puts (+2/0) 1.53 eV below HSE06's conduction-band bottom.", "At a charge of +2, one Ga atom nearby moves 1.2 Å away from the site, and then has 4 O at 1.82 to 2.22 Å. At a charge of 0, its 2 nearest Ga (at first 1.83 to 1.94 Å away) move by 0.1 to 0.3 Å inwards, and its nearest Al (at first 1.88 Å away) moves about 0.2 Å outwards.", "No run was made at a negative charge, since the search stops where PBEsol shows no level of the defect's own for more electrons, so such a state isn't ruled out.", "The study in r²SCAN has these doubts, which the hybrid hasn't tested. A separate search, for the crystal's neutral vacancies, which our DFT code relaxed from a learned potential's guesses, found this defect lower, with a formation energy at the valence-band top of 0.93 eV at a charge of 0, though perhaps on another site. So a stable charge or a level may be missing or wrong here."]}, "run_times": {"this_property": ["Our DFT code, r²SCAN DFPT permittivity and Born charges with their ground state (40 atoms, 3×3×3 k-mesh, further k-points of its own for the field's response): 1.9 min on 16 vCPUs (AMD EPYC).", "Our DFT code, RPA@r²SCAN dielectric matrix at one q-point with its ground state (40 atoms, 2 k-points, 1,725 empty bands, 150 eV screening cutoff): 46 s on 16 vCPUs (AMD EPYC).", "Our DFT code, DD-RSH-CAM single point (40 atoms, 18 k-points): 4.1 min on 16 vCPUs (AMD EPYC).", "Our DFT code, DD-RSH-CAM's screened stand-in single point with band energies (40 atoms, 18 k-points, bands at 1 k-point): 4.5 min on 16 vCPUs (AMD EPYC).", "Our DFT code, r²SCAN single point (40 atoms, 3×3×3 k-mesh): 16 s on 4 vCPUs (AMD EPYC 9R45).", "Our DFT code, HSE06 single point with band energies (40 atoms, 18 k-points, bands at 1 k-point): 4.1 min on 16 vCPUs (AMD EPYC).", "Our DFT code, r²SCAN single point with band energies (40 atoms, 48 k-points, bands at 4 k-points): 19 s on 16 vCPUs (AMD EPYC).", "Our DFT code, r²SCAN DFPT Γ-point phonons, permittivity and Born charges with their ground state (40 atoms, 3×3×3 k-mesh, further k-points of its own for the field's response): 4.3 min on 16 vCPUs (AMD EPYC).", "pydefect, finite-size charge corrections, 10 runs: 2 to 3 s each on 4 vCPUs (AMD EPYC), summing to 24 s.", "Its runs, timed or not, include those on the perfect crystal, and the semilocal search for the defect's structures."]}}